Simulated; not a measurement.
{"title": "Selective deposition: H₂ [hydrogen] on what Ru(EtCp)(NC₄H₄) [(ethylcyclopentadienyl)(pyrrolyl)ruthenium] leaves on β-Si₃N₄(0001) with 6.0 OH and 6.0 NH per nm²", "notation": "A star marks what is bound to the surface. EtCp is ethylcyclopentadienyl and NC₄H₄ is pyrrolyl. Where an atom is called the face's, it may be the fragment's.", "series": [{"series": "Selective deposition: H₂ [hydrogen] on what Ru(EtCp)(NC₄H₄) [(ethylcyclopentadienyl)(pyrrolyl)ruthenium] leaves on each surface", "what_changes": "the surface"}, {"series": "Selective deposition: H₂ [hydrogen] on what each precursor leaves on β-Si₃N₄(0001) with 6.0 OH and 6.0 NH per nm²", "what_changes": "the precursor"}, {"series": "Selective deposition: each co-reactant on what Ru(EtCp)(NC₄H₄) [(ethylcyclopentadienyl)(pyrrolyl)ruthenium] leaves on β-Si₃N₄(0001) with 6.0 OH and 6.0 NH per nm²", "what_changes": "the co-reactant"}], "method": {"slab": "The slab was cut from the bulk crystal, with five atomic planes. Its lowest layers are held at the bulk's places, and their cut bonds are capped with H. Its top was annealed with the learned potential PET-MAD-S 1.6, and r²SCAN+rVV10 then chose among several forms. It carries the product of the fastest first reaction that was found, O–H* + Ru(EtCp)(NC₄H₄) → O–Ru(EtCp)* + pyrrole. For this record DFT relaxed all but the 60 held atoms of the slab's 166 (RuSi₄₅C₇H₄₄N₆₀O₉), in a periodic cell of 13.16 by 13.16 Å at 120° (1.50 nm²) that is 27.5 Å high.", "dft": "Plane-wave PAW DFT, with a cutoff of 540 eV (around which the plane waves fade out), the Γ point alone, Gaussian smearing of 0.01 eV and a dipole correction. Each gas is one molecule in a box, at the same cutoff. Structures were converged on r²SCAN+rVV10's own forces, to 0.03 eV/Å unless a doubt says otherwise, by our optimiser, in which a learned potential only chooses the next point. Each energy is then a single point with a search for lower electronic states, magnetic ones included. The values in HSE06-D3(BJ), optB88-vdW, rev-vdW-DF2 and ωB97M-V are such single points on r²SCAN+rVV10's structures, and not those methods' own minima or saddles.", "search_for_poses": "The bound state is the lowest unreacted one that the searches for reactions met, so only places near the reacting sites were tried.", "search_for_reactions": "The sorts of reaction were chosen by rule, from the molecule's groups and the face's sites. Each was searched with the potential PET-MAD (PET-MAD-S 1.6, learned from r²SCAN without spin), with D3(BJ) added, from many docked starts at a few sites of each kind, by climbing from half-made bonds and by driving them. A second search with a learned potential proposed further paths. DFT followed the likeliest paths of the likeliest sorts, going by their tops and by how firmly their products are held. A product is its own path's, and a lower one may lie at another site. A saddle has a negative curvature in DFT, and was followed down on both sides. No barrier was searched for between the gas, the bound state and a path's own start. A lower path, or another reaction altogether, may exist.", "warnings": "The optimiser's points go through the program's interface for dynamics, which can warn of a trajectory's energy whenever the search jumps to an unrelated structure. A real change of electronic state at a given structure shows against its single point, and is then listed as a doubt.", "states": "All of these are r²SCAN+rVV10's, unless a key names another method. An atom's number is its place in the cell, and a bonded neighbour is any atom within about 1.3 times the sum of the covalent radii, which at a saddle can be a mere contact. Energies count from the surface before the step, with any arriving gas far away. An imaginary wavenumber is from DFT's curvature along a direction that the optimiser's model gave, so its size is a lower limit. A slab's gap and edges are those of the whole thin slab at its k-points, surface states and underside included, so they aren't the material's own. Where a molecule has no bound empty level, its LUMO is a state of its box. The dipole is the whole cell's, and is positive where its positive end is on top. Lists of vibrations hold the other atoms still, and so can give a smaller imaginary one. Positions are those of the molecule and the atoms that hold it, with the vacuum along +z."}, "known_errors": ["This method's transition states missed our check against measurements: r²SCAN+rVV10 put 18 of 19, mostly of small molecules on silicon and metals, lower against the gas than experiments do, and was off by 0.38 eV on average (76% of their mean size, or 3.7 decades in a rate at 250 °C), and rev-vdW-DF2 by 0.30 eV (59%). A second check judged r²SCAN+rVV10's mean errors by pass marks that we fixed beforehand. Its measurements are mostly of small molecules, and its desorptions mostly of weakly bound ones, near 200 K. The 55 free-energy barriers to desorption from metals were 22% off, mostly too high, which passes, but is no better than guessing one value for all (rev-vdW-DF2 was 30% off, mostly too low, and misses). Without Au and Ag r²SCAN+rVV10's error is 32%, which would miss. The 31 on bare oxides and graphite were 18% off, which passes (rev-vdW-DF2 was 29% off, and misses). The 20 prefactors of desorption were 1.5 decades off, mostly too high, which only just passes, but is no better than guessing one value for all. The 16 free-energy barriers to a first reaction on metals were 26% off, mostly too low, which misses (rev-vdW-DF2 was 26% off, mostly too low, and misses). The 14 free-energy barriers to a layer's decomposition on metals were 51% off, mostly too high, which misses, and is no better than guessing one value for all (rev-vdW-DF2 was 50% off, and misses). The worst was four times too high, in a perfect layer that left its fragments no free site, and 3 more layers gave no value. The 10 chances that a precursor reacts at a collision were 4.2 decades off, too high in 8, which misses, and is no better than guessing one value for all (rev-vdW-DF2 was 4.0 decades off, too high in 8, and misses). About half of those references are our estimates from the dose that saturates a face, whereas the calculation is for its best site. The 12 chances that H₂ or CH₄ reacts at a collision with a metal were 1.6 decades off, too high in 12, which passes (rev-vdW-DF2 was 1.0 decades off, too high in 10, and passes). The 43 full layers' densities were 27% off, which misses. On metals the outcome was right for 42 of 43 molecules that react on heating, and 18 of 27 that leave whole, which misses. Another 5 of its slowest cases hadn't ended. No rate was checked for a precursor of Mo, Ru or Hf, on a native oxide, or for any precursor on a layer.", "In r²SCAN+rVV10, 39 bound states moved by 0.02 eV on average (1% of the binding), and by 0.2 eV at most. The tops of 34 fastest reactions moved by 0.11 eV (11% of the barrier): four were lower by 0.1 to 0.5 eV, and three were higher, the worst by 0.8 and 1.2 eV. Once a slower reaction's top fell by 0.5 eV, which made it the fastest. Both searches share their potentials and their rules for sites, so they can miss the same path.", "Outside the rates, energies are electronic ones, extrapolated to no smearing, with no zero-point, thermal or entropy terms and no spin–orbit coupling. They hold for this slab and coverage, and the slab's size wasn't varied for this case.", "The face is one ideal slab, without steps, defects or impurities other than any that its description names, and it carries one such molecule in each cell.", "These are calculated steps on ideal slabs, and no forecast of whether or where a film grows, even where the methods agree. A rule that we built on such steps called 22 of 50 published cases of selective deposition rightly (44%), where always saying “no selectivity” gets 25.", "The hydroxylated Si₃N₄ slab isn't in its lowest form. The values here count from the slab as it was prepared, unless they say otherwise."], "binding": {"value": {"quantity": "adsorption energy, which is negative where it binds. With its sign turned it's the barrier to desorption, if none lies in the way of adsorption", "eV": {"r²SCAN+rVV10": -0.62, "HSE06-D3(BJ)": -0.64, "optB88-vdW": -0.52, "rev-vdW-DF2": -0.53, "ωB97M-V": -0.59}, "agreement": "The slab's 5 methods with dispersion agree on the sign, and span 0.12 eV, or 19% of r²SCAN+rVV10's value."}, "held_by": "2 bonds between its H and the face's Ru", "shortest_distances_Å": {"its H to the face's Ru": 1.73}, "its_most_stretched_bond": "H–H, by 15%", "states": {"the surface alone": {"bonded_neighbours_Å": {"Ru150": "O141 1.94, C155 2.08, C152 2.10, C156 2.11, C151 2.13, C157 2.15"}, "bader_charges_e": {"Ru150": 0.72}, "gap_eV": {"r²SCAN+rVV10": 2.42, "HSE06-D3(BJ)": 3.68}, "band_edges_from_the_vacuum_eV": {"r²SCAN+rVV10": {"highest_filled": -4.98, "lowest_empty": -2.56}, "HSE06-D3(BJ)": {"highest_filled": -5.71, "lowest_empty": -2.03}}, "dipole_e_Å": -0.51}, "the free molecule": {"bonded_neighbours_Å": {"H167": "H168 0.74", "H168": "H167 0.74"}, "bader_charges_e": {"H167": 0.0, "H168": 0.0}, "homo_lumo_gap_eV": {"r²SCAN+rVV10": 10.91, "HSE06-D3(BJ)": 11.49}}, "the bound molecule": {"bonded_neighbours_Å": {"Ru150": "H168 1.73, H167 1.80, O141 2.02, C151 2.12, C156 2.12, C152 2.14, C155 2.14, C157 2.15", "H167": "H168 0.85, Ru150 1.80", "H168": "H167 0.85, Ru150 1.73"}, "bader_charges_e": {"Ru150": 0.78, "H167": -0.03, "H168": 0.01, "sum over the atoms from the gas": -0.02}, "gap_eV": {"r²SCAN+rVV10": 2.36, "HSE06-D3(BJ)": 3.61}, "dipole_e_Å": -0.38}}, "vibrations": {"method": "r²SCAN+rVV10, harmonic, with imaginary wavenumbers written as negative", "moving_atoms": "H2", "zero_point_energy_less_the_reactants_eV": 0.15, "wavenumbers_per_cm": [2949, 1678, 1012, 562, 411, 266]}, "positions_Å": "Ru150 3.75 20.59 16.15; H167 2.52 19.34 15.76; H168 2.33 19.68 16.52"}, "reactions": [{"sort": "scission of its H–H bond across the fragment's bond to the face", "equation": "Ru(EtCp)* + H₂ → RuH(EtCp)* + H*, with that H on an atom that held the fragment", "reacting_bonds": {"where_the_path's_search_began": "with its hydrogen going to an O atom bonded to one Ru and one Si", "bonds_to_form": ["H168–O141", "Ru150–H167"], "bonds_to_break": ["H167–H168"], "bonds_free_to_break_or_stay": ["Ru150–O141"]}, "outcome": "One saddle was found on the path.", "values": [{"quantity": "barrier, from the bound molecule to the highest saddle", "eV": {"r²SCAN+rVV10": 1.04, "HSE06-D3(BJ)": 1.08, "optB88-vdW": 1.12, "rev-vdW-DF2": 1.08, "ωB97M-V": 1.09}, "agreement": "The slab's 5 methods with dispersion span 0.08 eV, or 8% of r²SCAN+rVV10's value."}, {"quantity": "energy of the highest saddle, from the reactants apart", "eV": {"r²SCAN+rVV10": 0.42, "HSE06-D3(BJ)": 0.45, "optB88-vdW": 0.6, "rev-vdW-DF2": 0.55, "ωB97M-V": 0.51}, "agreement": "The slab's 5 methods with dispersion agree on the sign, and span 0.18 eV, or 43% of r²SCAN+rVV10's value."}, {"quantity": "reaction energy with all the products on the surface, from the reactants apart", "eV": {"r²SCAN+rVV10": -0.19, "HSE06-D3(BJ)": -0.23, "optB88-vdW": -0.02, "rev-vdW-DF2": -0.05, "ωB97M-V": -0.21}, "agreement": "The slab's 5 methods with dispersion agree on the sign, and span 0.21 eV, or 111% of r²SCAN+rVV10's value."}], "states": [{"state": "the path's start", "is": "a minimum", "energy_eV": -0.56, "lengths_Å": {"H168–O141": 2.43, "Ru150–H167": 1.74, "H167–H168": 0.84, "Ru150–O141": 2.02}, "bonded_neighbours_Å": {"O141": "Si90 1.61, Ru150 2.02", "Ru150": "H167 1.74, H168 1.82, O141 2.02, C152 2.12, C157 2.12, C156 2.13, C155 2.13, C151 2.16", "H167": "H168 0.84, Ru150 1.74", "H168": "H167 0.84, Ru150 1.82"}, "bader_charges_e": {"O141": -1.49, "Ru150": 0.78, "H167": 0.02, "H168": -0.04, "sum over the atoms from the gas": -0.03}, "gap_eV": {"r²SCAN+rVV10": 2.34, "HSE06-D3(BJ)": 3.57}, "dipole_e_Å": -0.29, "other_bonds_since_the_reactants": "Ru150–H168 formed"}, {"state": "the saddle", "is": "a saddle", "energy_eV": 0.42, "lengths_Å": {"H168–O141": 1.22, "Ru150–H167": 1.75, "H167–H168": 1.11, "Ru150–O141": 2.16}, "angles_deg": {"H167–H168–O141": 154, "Ru150–O141–H168": 59, "H168–H167–Ru150": 77, "O141–Ru150–H167": 70}, "imaginary_wavenumber_per_cm": 1110, "bonded_neighbours_Å": {"O141": "H168 1.22, Si90 1.63, Ru150 2.16", "Ru150": "H167 1.75, H168 1.86, C156 2.11, C151 2.11, C157 2.11, C152 2.13, C155 2.17, O141 2.16", "H167": "Ru150 1.75", "H168": "O141 1.22, Ru150 1.86"}, "bader_charges_e": {"O141": -1.45, "Ru150": 0.65, "H167": -0.34, "H168": 0.42, "sum over the atoms from the gas": 0.08}, "gap_eV": {"r²SCAN+rVV10": 2.19, "HSE06-D3(BJ)": 3.44}, "dipole_e_Å": -0.54}, {"state": "the path's end", "is": "a minimum", "energy_eV": -0.19, "lengths_Å": {"H168–O141": 1.01, "Ru150–H167": 1.69, "H167–H168": 2.5, "Ru150–O141": 2.18}, "bonded_neighbours_Å": {"O141": "H168 1.01, Si90 1.67, Ru150 2.18", "Ru150": "H167 1.69, C151 2.10, C156 2.10, C157 2.11, C152 2.14, C155 2.19, O141 2.18", "H167": "Ru150 1.69", "H168": "O141 1.01"}, "bader_charges_e": {"O141": -1.47, "Ru150": 0.61, "H167": -0.42, "H168": 0.62, "sum over the atoms from the gas": 0.21}, "gap_eV": {"r²SCAN+rVV10": 2.08, "HSE06-D3(BJ)": 3.31}, "dipole_e_Å": -0.78}], "vibrations_at_its_top": {"method": "r²SCAN+rVV10, harmonic, with imaginary wavenumbers written as negative", "moving_atoms": "H2O", "zero_point_energy_less_the_reactants_eV": 0.08, "wavenumbers_per_cm": [1822, 1631, 1202, 950, 724, 403, 334, 287, -1085]}, "positions_Å": {"the saddle": "Si90 -2.70 7.82 13.01; O141 -2.22 8.68 14.32; Ru150 -1.76 7.55 16.11; H167 -0.29 8.22 15.43; H168 -1.07 8.55 14.71", "the path's end": "Si90 -2.69 7.80 12.99; O141 -2.06 8.68 14.25; Ru150 -1.43 7.46 15.94; C151 -1.32 7.21 18.02; C152 -2.65 7.67 17.68; C155 -3.26 6.69 16.86; C156 -2.29 5.67 16.62; C157 -1.10 5.95 17.38; H167 0.17 7.65 15.41; H168 -1.21 9.11 13.92"}}], "other_sorts_that_were_searched": [{"sort": "transfer of its hydrogen to the fragment's EtCp", "equation": "Ru(EtCp)* + H₂ → RuH* + EtCpH", "outcome": "DFT followed it, but its top, its product or its rate was unsound, so its values are left out. As calculated it wasn't clearly faster than those that are given, though it might be."}], "rates": {"about": "Rates are by transition-state theory, from each named method's energies on r²SCAN+rVV10's structures, with a value for each temperature. The spread is the range of the methods' logarithms. rev-vdW-DF2 and optB88-vdW are close kin, so their agreement shows little. Gases are ideal, with their translation, rigid rotation, symmetry number and spin. Calculated vibrations are r²SCAN+rVV10's harmonic ones, of the whole molecule and of the surface's light atoms that it engages. A small imaginary one counts as real, and any under 50 cm⁻¹ is raised to that. Every site is taken to cover 0.2 nm², to match the calculated one, to ignore its neighbours and to trap each molecule that strikes it while it's empty. Desorption follows from that by detailed balance. “At once” marks a constant over kT/h, about 10¹³ s⁻¹, where this theory fails and no spread is given. A reaction's rate is how fast an unreacted site is converted for good, if that were its only reaction. A product can fall back until its by-product leaves, or until a further step uses it up, which is assumed to take a second. Only the time that a site spends unreacted is counted, so a rate can exceed that step's. The rate includes the wait for a molecule, so it can't exceed the collisions, and methods that all reach that limit may still differ on the barrier. Tunnelling, other conformers and a weakly bound molecule's free gliding are left out, so the spread isn't the whole error. These are single steps on an ideal face, and not rates of growth.", "celsius": [150, 250, 350, 450], "gas_pressure_Pa": 10, "log10_collisions_with_a_site_per_second": [5.3, 5.2, 5.2, 5.1], "the_whole_molecule": {"vibrations": "calculated", "entropy_of_adsorption_J_per_mol_K_at_250_C_and_1_bar": -120, "desorption": {"log10_prefactor_per_second_at_250_C": 15.3, "arrhenius_activation_energy_eV_at_250_C": {"r²SCAN+rVV10": 0.52, "rev-vdW-DF2": 0.43, "optB88-vdW": 0.42, "HSE06-D3(BJ)": 0.54, "ωB97M-V": 0.49}, "log10_rate_constant_per_second": {"r²SCAN+rVV10": [9.0, 10.2, 11.0, 11.6], "rev-vdW-DF2": [10.1, 11.1, 11.8, 12.2], "optB88-vdW": [10.3, 11.2, 11.9, 12.3], "HSE06-D3(BJ)": [8.9, 10.1, 10.9, 11.5], "ωB97M-V": [9.4, 10.5, 11.3, 11.8], "spread": [1.4, 1.1, 1.0, 0.8]}}, "log10_share_of_sites_taken_if_it_did_not_react": {"r²SCAN+rVV10": [-3.8, -5.0, -5.9, -6.5], "rev-vdW-DF2": [-4.8, -5.9, -6.6, -7.1], "optB88-vdW": [-5.0, -6.0, -6.7, -7.2], "HSE06-D3(BJ)": [-3.6, -4.9, -5.8, -6.4], "ωB97M-V": [-4.2, -5.3, -6.1, -6.7], "spread": [1.4, 1.1, 0.9, 0.8]}}, "reactions": [{"equation": "Ru(EtCp)* + H₂ → RuH(EtCp)* + H*, with that H on an atom that held the fragment", "note": "By r²SCAN+rVV10 at 150 °C its product mostly falls back, so its rate rests on the assumed further step, and would be higher if that is quicker.", "vibrations": "calculated", "over_its_transition_state_from_the_bound_molecule": {"log10_prefactor_per_second_at_250_C": 12.9, "arrhenius_activation_energy_eV_at_250_C": {"r²SCAN+rVV10": 0.99, "rev-vdW-DF2": 1.03, "optB88-vdW": 1.06, "HSE06-D3(BJ)": 1.03, "ωB97M-V": 1.04}, "log10_rate_constant_per_second": {"r²SCAN+rVV10": [1.1, 3.4, 4.9, 6.0], "rev-vdW-DF2": [0.7, 3.0, 4.6, 5.7], "optB88-vdW": [0.2, 2.6, 4.3, 5.5], "HSE06-D3(BJ)": [0.6, 3.0, 4.6, 5.7], "ωB97M-V": [0.5, 2.9, 4.5, 5.7], "spread": [0.9, 0.8, 0.6, 0.5]}}, "log10_reverse_rate_constant_per_second": {"r²SCAN+rVV10": [7.6, 8.8, 9.6, 10.2], "rev-vdW-DF2": [7.8, 8.9, 9.7, 10.3], "optB88-vdW": [7.5, 8.7, 9.5, 10.1], "HSE06-D3(BJ)": [6.7, 8.1, 9.0, 9.7], "ωB97M-V": [6.4, 7.8, 8.7, 9.4], "spread": [1.4, 1.1, 1.0, 0.9]}, "log10_rate_of_first_reaching_its_product_per_site_per_second": {"r²SCAN+rVV10": [-2.7, -1.6, -1.0, -0.5], "rev-vdW-DF2": [-4.2, -2.9, -2.0, -1.3], "optB88-vdW": [-4.8, -3.4, -2.4, -1.7], "HSE06-D3(BJ)": [-3.0, -1.9, -1.2, -0.6], "ωB97M-V": [-3.7, -2.5, -1.6, -1.0], "spread": [2.1, 1.8, 1.4, 1.2]}, "log10_rate_per_site_per_second": {"r²SCAN+rVV10": [-10.2, -10.4, -10.5, -10.6], "rev-vdW-DF2": [-11.9, -11.8, -11.7, -11.6], "optB88-vdW": [-12.3, -12.1, -11.9, -11.8], "HSE06-D3(BJ)": [-9.7, -10.0, -10.2, -10.3], "ωB97M-V": [-10.0, -10.2, -10.4, -10.5], "spread": [2.6, 2.1, 1.7, 1.5]}}]}, "notes_on_the_results": {"doubts": ["The crystal's own narrow channels run straight through the slab, to its held back. Its lowest empty level lies at its back.", "The fragment is taken as given. By r²SCAN+rVV10 at 250 °C and 10 Pa it forms at 10^-5.4 s⁻¹ for each site."]}, "run_times": ["r²SCAN+rVV10 relaxation, with the learned potential PET-MAD choosing the steps, 11 runs (151 to 168 atoms): 124 to 710 s each on 16 vCPUs (AMD EPYC, Intel Xeon).", "r²SCAN+rVV10 single point, with a search for lower electronic states, 20 runs (151 to 168 atoms): 129 to 460 s each on 16 vCPUs (AMD EPYC, Intel Xeon).", "r²SCAN+rVV10 relaxation of a molecule in the DFT code, with the learned potential PET-MAD choosing the steps, 2 runs (2 to 17 atoms): 13 to 73 s each on 8 vCPUs (AMD EPYC, Intel Xeon).", "r²SCAN+rVV10 single point of a molecule in the DFT code, with a search for lower electronic states, 2 runs (2 to 17 atoms): 18 to 127 s each on 8 vCPUs (AMD EPYC, Intel Xeon).", "search for the step's paths with the learned potential PET-MAD and D3(BJ), 2 runs (168 atoms): 5,213 to 5,732 s each on 16 vCPUs (AMD EPYC).", "first guesses at the step's saddles with the learned potential PET-MAD and D3(BJ), 2 runs (168 atoms): 683 to 738 s each on 16 vCPUs (AMD EPYC).", "searches for saddles and their ends with a learned potential, and not DFT, 6 runs (168 atoms): 16 to 242 s each on one shared H100.", "turning groups about their bonds, with no energies, 2 runs: 4 to 5 s each on 4 vCPUs (AMD EPYC).", "checks of the proposed structures with the learned potential PET-MAD and D3(BJ), 2 runs (168 atoms): 511 to 686 s each on 8 vCPUs (AMD EPYC, Intel Xeon).", "r²SCAN+rVV10 search for saddles and their ends in the DFT code, with the learned potential PET-MAD choosing the steps, 3 runs (168 atoms): 1,010 to 3,758 s each on 32 vCPUs (AMD EPYC, Intel Xeon).", "anneals by molecular dynamics, and relaxations with a learned potential, and not DFT, 3 runs (151 to 168 atoms): 60 to 73 s each on one shared H100.", "rev-vdW-DF2 single point of a molecule in the DFT code, with a search for lower electronic states, 2 runs (2 to 17 atoms): 10 to 25 s each on 8 vCPUs (AMD EPYC).", "optB88-vdW single point of a molecule in the DFT code, with a search for lower electronic states, 2 runs (2 to 17 atoms): 10 to 34 s each on 8 vCPUs (AMD EPYC).", "HSE06-D3(BJ) single point of a molecule in the DFT code, with a search for lower electronic states, 2 runs (2 to 17 atoms): 9 to 36 s each on 8 vCPUs (AMD EPYC).", "ωB97M-V single point of a molecule in the DFT code, with a search for lower electronic states, 2 runs (2 to 17 atoms): 25 to 145 s each on 8 vCPUs (AMD EPYC).", "rev-vdW-DF2 single point, with a search for lower electronic states (166 atoms): 78 s on 16 vCPUs (AMD EPYC).", "optB88-vdW single point, with a search for lower electronic states (166 atoms): 297 s on 16 vCPUs (Intel Xeon).", "HSE06-D3(BJ) single point, with a search for lower electronic states (166 atoms): 285 s on 16 vCPUs (AMD EPYC).", "ωB97M-V single point, with a search for lower electronic states (166 atoms): 2,514 s on 16 vCPUs (AMD EPYC).", "rev-vdW-DF2 single points on 3 structures in the DFT code, with a search for lower electronic states, 2 runs (168 atoms): 236 to 243 s each on 16 vCPUs (AMD EPYC).", "optB88-vdW single points on 3 structures in the DFT code, with a search for lower electronic states, 2 runs (168 atoms): 194 to 212 s each on 16 vCPUs (Intel Xeon).", "HSE06-D3(BJ) single points on 3 structures in the DFT code, with a search for lower electronic states, 2 runs (168 atoms): 934 to 1,216 s each on 16 vCPUs (AMD EPYC, Intel Xeon).", "ωB97M-V single points on 3 structures in the DFT code, with a search for lower electronic states (168 atoms): 8,918 s on 16 vCPUs (Intel Xeon).", "rev-vdW-DF2 single points on 4 structures in the DFT code, with a search for lower electronic states (168 atoms): 763 s on 16 vCPUs (Intel Xeon).", "optB88-vdW single points on 4 structures in the DFT code, with a search for lower electronic states (168 atoms): 1,035 s on 16 vCPUs (Intel Xeon).", "HSE06-D3(BJ) single points on 4 structures in the DFT code, with a search for lower electronic states (168 atoms): 3,036 s on 16 vCPUs (Intel Xeon).", "a run of the DFT code that needed more memory, 2 runs (151 to 168 atoms): 886 to 5,617 s each on 16 vCPUs (Intel Xeon).", "ωB97M-V single points on 4 structures in the DFT code, with a search for lower electronic states (168 atoms): 6,771 s on 32 vCPUs (Intel Xeon).", "ωB97M-V single points on 3 structures in the DFT code, with a search for lower electronic states (168 atoms): 8,194 s on 32 vCPUs (Intel Xeon).", "r²SCAN+rVV10 force constants by finite differences in the DFT code, 5 runs (166 to 168 atoms): 80 to 485 s each on 16 vCPUs (AMD EPYC, Intel Xeon).", "r²SCAN+rVV10 force constants by finite differences in the DFT code (2 atoms): 25 s on 8 vCPUs (AMD EPYC)."]}